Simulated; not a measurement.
{"formula": "YNi4Sn12", "space_group": "Im-3", "property": "orbital make-up of the electronic states", "method": {"name": "r²SCAN, with Löwdin's projections of the states", "program": "our DFT code", "known_error": "In our tests on 61 crystals, our DFT code and VASP agreed within 0.05 eV on a centre and 1 point on a share nine times in ten, but another choice of orbitals often changes a share by 10 to 60% of itself, and typically moves a centre by 0.1 eV, or by 0.3 for an early metal's d and 0.7 for a metal's p."}, "notes": ["Our DFT code projects the states on free atoms' orbitals, made orthogonal by Löwdin's method, and our own script averages over energy, so counts and shares are approximate.", "A shell's centre is the mean energy of the middle 80% of its filled states, over all its element's atoms, and its marks are the means around their 10% and 90% points. Its count includes its share of the bonds, so a formally empty shell has one too.", "Energies are from the Fermi level, and states are counted down to −12 eV, or −17 for Y 4d, Sn 5s and Sn 5p. A shell may have gaps between its marks, so its centre is a mean and needn't be a level. Weight in a distant band can pull a mark far out, and the centre too.", "Densities of states are of both spins, and are converged to about 5%, except beside narrow peaks and in dips. Those at the Fermi level are averaged over about 0.1 eV, so beside a steep edge they take in its tail.", "The rest of the states lies in shells that aren't named, such as most elements' outer s, or in no orbital, as between the atoms. Most metals' empty p shells aren't projected on, so their neighbours' counts and shares take in part of that weight.", "The d shell of Y is wide enough to take in part of the neighbours' states, so its weight in the filled states and at the Fermi level can be too high.", "These states are calculated without spin–orbit coupling, which would split Sn 5p.", "The remaining notes are on the crystal's structure and ground state.", "r²SCAN puts grey tin, the reference for Sn, about 0.1 eV per atom too far below white tin, the metal (against the real difference in Mehl et al., arXiv:2010.07168). So a metal's formation energy can be about 0.1 eV too high for each Sn atom, as our fit to measured intermetallics also finds, with a wide scatter. That changes its energy above the hull only where elemental Sn is a competing phase."], "values": {"filled_shells": {"Y 4d": {"electrons_per_atom": 2.1, "centre_eV": -2.43, "lower_mark_eV": -7.1, "upper_mark_eV": -0.4}, "Ni 3d": {"electrons_per_atom": 8.9, "centre_eV": -2.18, "lower_mark_eV": -3.3, "upper_mark_eV": -1.2}, "Sn 5s": {"electrons_per_atom": 1.5, "centre_eV": -7.15, "lower_mark_eV": -9.9, "upper_mark_eV": -2.7}, "Sn 5p": {"electrons_per_atom": 2.6, "centre_eV": -3.1, "lower_mark_eV": -7.8, "upper_mark_eV": -0.7}}, "states_at_the_fermi_level_per_eV_per_atom": 0.36, "mean_states_per_eV_per_atom_in_ranges_from_the_fermi_level": {"−1.5 to 0 eV": 0.64, "−0.3 to 0 eV": 0.38, "0 to 0.3 eV": 0.46, "0 to 1.5 eV": 0.42}, "shares_at_the_fermi_level_percent": {"Sn 5p": 66, "Ni 3d": 12, "Sn 5s": 11, "Y 4d": 6, "the rest": 6}, "states_at_the_fermi_level_per_eV_per_atom_of_its_element": {"Y 4d": 0.36, "Ni 3d": 0.19, "Sn 5s": 0.054, "Sn 5p": 0.33}}, "structure": {"cell": {"a": 9.15}, "sites": [["Y", "2a", 0, 0, 0], ["Ni", "8c", 0.25, 0.25, 0.25], ["Sn", "24g", 0, 0.1668, 0.336]], "relaxed_in": "r²SCAN", "starting_structure": "a calculated one from the Alexandria database"}, "ground_state": {"method": "r²SCAN", "program": "our DFT code", "energy_above_hull_meV_per_atom": 64, "magnetic_order": "none"}, "notes_on_the_results": {"notes": ["Within 1.5 eV of the Fermi level the density of states, per eV and atom and averaged over about 0.1 eV, is highest (0.97) at −1.40 eV. Within 1.5 eV of the Fermi level it is lowest (0.24) at +0.80 eV."]}, "run_times": {"this_property": ["Our DFT code, r²SCAN single point with density of states (17 atoms, 6×6×6 k-mesh, 10×10×10 k-mesh for the density of states): 17 s on 16 vCPUs (AMD EPYC)."]}}